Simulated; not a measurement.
{"formula": "La2CoGaSb", "space_group": "P4/mmm", "property": "Bader charges", "method": {"name": "r²SCAN+rVV10, with Bader's analysis of the density", "program": "our DFT code", "known_error": "In our tests on over 100 crystals, our DFT code's and VASP's mean charges of an element differed by 0.01 e in the median, and by about 0.3 e at most, in perchlorates, where our DFT code's match a calculation with all the electrons."}, "notes": ["A Bader charge is not an oxidation state: in a salt it's usually smaller, and in an alloy it also counts how the atoms share the space.", "Our own script averages the atoms' charges, and gives any maximum of the density on a bond between two like atoms of a non-metal or metalloid to those atoms.", "Electrons between the atoms, as in an electride, count as an atom's unless the density has a maximum there.", "The values leave out spin–orbit coupling.", "The remaining notes are on the crystal's structure and ground state.", "r²SCAN puts the magnetic metals Cr, Fe and Co too low in energy beside many of their compounds, so one that has been made can seem unstable, most of all where that element is among its competing phases."], "values": {"mean_charges_e": {"La": 1.3, "Co": -0.96, "Ga": -0.12, "Sb": -1.52}, "mean_basin_volumes_Å3": {"La": 23.3, "Co": 16.7, "Ga": 21.4, "Sb": 41.2}}, "structure": {"cell": {"a": 5.247, "c": 4.575}, "sites": [["La", "2e", 0, 0.5, 0.5], ["Co", "1b", 0, 0, 0.5], ["Ga", "1a", 0, 0, 0], ["Sb", "1c", 0.5, 0.5, 0]], "relaxed_in": "r²SCAN+rVV10", "starting_structure": "a calculated one from the Alexandria database"}, "ground_state": {"method": "r²SCAN+rVV10", "program": "our DFT code", "energy_above_hull_meV_per_atom": 148, "magnetic_order": "none"}, "run_times": {"this_property": ["Our DFT code, r²SCAN+rVV10 single point with Bader charges (5 atoms, 686 k-points): 38 s on 4 vCPUs (Intel Xeon)."]}}